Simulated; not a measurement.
{"formula": "HfPt6Zn5", "space_group": "Cmmm", "property": "optical response and colour of a metal", "method": {"name": "r²SCAN", "program": "dft", "known_error": "In our tests on 21 metals, its reflectance near 633 nm missed the measured one by 4 percentage points in the median, but by 19 to 28 in copper, TiN and AuAl₂, and in an earlier test by 38 in VN."}, "notes": ["The spectrum is that of independent particles, without local fields or spin–orbit coupling. The free electrons' damping isn't calculated, but taken as 0.1 eV. The transitions between bands are smeared by 0.1 eV, and their lifetimes, which would smooth peaks and dips, are left out.", "A reflectance is a flat surface's at normal incidence, and the colour is that of its mirror reflection in daylight. They and ε are means over polarisations. The film is free-standing and has that mean ε, and the sunlight is AM1.5G. The sphere is far smaller than the wavelength, and a value for a range is a mean over photon energy.", "The lowest plasmon is taken as the first energy at which ε₁ rises through zero with an ε₂ under 2, or under 5 if that zero is sharp. The strongest peak of energy loss can lie far higher. Over 8 eV ε₁ often grazes zero, so the plasmon can be many eV wide, and another zero could have counted. Its energy hasn't been tested against measurement."], "values": {"unscreened_plasma_energy_of_free_electrons_eV": 5.28, "least_unscreened_plasma_energy_over_polarisations_eV": 3.36, "polarisation_of_plasmon_and_onset": "along c", "lowest_plasmon_eV": 14.51, "interband_onset_eV": null, "reflectance_percent": {"450 nm": 52, "550 nm": 52, "633 nm": 52, "650 nm": 52}, "permittivity_at_633_nm": {"ε1": 1.4, "ε2": 19}, "interband_ε2": {"0.5 eV": 36, "0.75 eV": 30, "1 eV": 29, "1.25 eV": 31, "1.5 eV": 21, "2 eV": 19, "3 eV": 15, "5 eV": 8.2}, "colour_CIELAB": {"L*": 77, "a*": 0, "b*": 0, "C*": 1}, "sunlight_absorbed_by_an_opaque_piece_percent": 40, "daylight_through_a_10_nm_film_percent": 23, "width_of_hyperbolic_range_eV": 0.0, "absorption_of_a_small_sphere_in_water_um2_per_um3": {"400 to 700 nm": 14, "700 to 1350 nm": 5.0}, "mean_interband_ε2_from_800_to_2500_nm": 29}, "structure": {"cell": {"a": 4.075, "b": 12.115, "c": 7.191}, "sites": [["Hf", "2a", 0, 0, 0], ["Pt", "4l", 0, 0.5, 0.2544], ["Pt", "8n", 0, 0.1683, 0.2564], ["Zn", "2d", 0, 0, 0.5], ["Zn", "4i", 0, 0.3269, 0], ["Zn", "4j", 0, 0.3366, 0.5]], "relaxed_in": "r²SCAN", "starting_structure": "a calculated one from the Alexandria database"}, "ground_state": {"method": "r²SCAN", "program": "dft", "energy_above_hull_meV_per_atom": 7, "magnetic_order": "none"}, "notes_on_the_results": {"notes": ["The free electrons' plasma energy is 5.28 eV (5.0 along a, 3.4 along b and 6.8 along c). The plasmon is given for light polarised along c, where the crystal conducts best. That polarisation's ε₁ first rises through zero at 5.07 eV, but with an ε₂ of 7.1 that is too damped to count as a plasmon. The lowest zero that is sharp, or has little loss, is the plasmon at 14.51 eV.", "For light polarised along c, the ε₂ of the transitions between bands is already over 1 at 0.3 eV, the lowest energy that is looked at, so no onset is given. A clear window, in which it stays under 1 just above the plasmon, is looked for only where the plasmon lies under 5 eV.", "At 633 nm, by axis, ε is 6.2 + 18i along a, 0.42 + 25i along b and −2.3 + 15i along c. Depending on the polarisation, it reflects 47% along a, 57% along b and 52% along c, a contrast of 10 points.", "The absorption of a small sphere of it in water has no strong, clear peak between 0.5 and 5 eV, but rises to 57 μm² per μm³ by 5 eV. The sphere's plasmon needs ε₁ near −3.5 and a small ε₂.", "From 0.55 eV to 3.10 eV, ε₁ is negative for one polarisation and positive for another, and that is the widest of several such stretches. But to count as hyperbolic it has to be larger in size than ε₂ in both, and no such range is 0.05 eV wide. Within that stretch it comes nearest at 1.00 eV, where ε is −5.9 + 26i along a, 22 + 32i along b and −37 + 38i along c."]}, "run_times": {"this_property": ["r²SCAN single point with independent-particle optics (12 atoms, 324 k-points, 189 bands, k·p interpolation between the k-points): 5.2 min on 4 vCPUs (AMD EPYC)."]}}